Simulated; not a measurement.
{"formula": "C10H10CuN2O4", "space_group": "P-1", "property": "effective masses", "method": {"name": "r²SCAN+rVV10 without spin–orbit coupling or phonons, as the bare bands' conductivity masses, averaged over each edge's carriers at 300 K", "program": "The DFT code and BoltzTraP2 26.3.1"}, "notes": ["A carrier's mass is the harmonic mean over directions.", "The distance to the next band is the least at one k-point, among the states within 0.1 eV of the edge.", "The moments are held in their order, which a real crystal may have lost at 300 K. Another order, even of nearly the same energy, can halve or double a heavy mass.", "Values are capped at 50 mₑ. A heavier mass is only rough, and the interpolation's noise can make it far too light.", "Coordinates of k are in the reciprocal axes of the conventional cell.", "The remaining notes are on the crystal's structure and ground state.", "r²SCAN binds monovalent Cu in oxides too weakly against divalent Cu and the metal, by about 0.1 eV for each Cu atom in our test against measurement. So it makes Cu₂O unstable against CuO and Cu, though the real one is stable.", "Without a U, the gap in r²SCAN+rVV10 of a compound with moments on an open d shell can be several times too narrow.", "r²SCAN+rVV10 can choose the wrong magnetic order, or give one to a crystal that really has none."], "caution": "Some of these results are doubtful; see the notes after them.", "structure": {"cell": {"a": 7.53, "b": 8.124, "c": 9.606, "alpha": 98.5, "beta": 111.82, "gamma": 92.07}, "sites": [["N", "2i", 0.1221, 0.1378, 0.2233], ["N", "2i", 0.2711, 0.4966, 0.8495], ["H", "2i", 0.0979, 0.7065, 0.0969], ["H", "2i", 0.1097, 0.4735, 0.3558], ["H", "2i", 0.163, 0.8667, 0.9128], ["H", "2i", 0.2653, 0.5062, 0.5484], ["H", "2i", 0.3437, 0.576, 0.4094], ["H", "2i", 0.4123, 0.1556, 0.3508], ["H", "2i", 0.3669, 0.8522, 0.2484], ["H", "2i", 0.4401, 0.8204, 0.0888], ["H", "2i", 0.4612, 0.6656, 0.2053], ["H", "2i", 0.5051, 0.3157, 0.1798], ["Cu", "2i", 0.0363, 0.0404, 0.3909], ["C", "2i", 0.018, 0.8236, 0.8978], ["C", "2i", 0.0172, 0.266, 1.0019], ["C", "2i", 0.142, 0.7243, 0.4649], ["C", "2i", 0.2078, 0.3173, 0.0296], ["C", "2i", 0.2234, 0.5601, 0.4449], ["C", "2i", 0.2457, 0.4141, 0.9298], ["C", "2i", 0.3047, 0.1874, 0.2492], ["C", "2i", 0.3303, 0.1258, 0.6904], ["C", "2i", 0.3559, 0.2768, 0.1554], ["C", "2i", 0.4709, 0.7997, 0.2045], ["O", "2i", 0.0822, 0.754, 0.5716], ["O", "2i", 0.1366, 0.8207, 0.3712], ["O", "2i", 0.2232, 0.0616, 0.7472], ["O", "2i", 0.2854, 0.1336, 0.5514]], "relaxed_in": "r²SCAN+rVV10", "starting_structure": "a measured one from the Crystallography Open Database"}, "values": {"electron_mass_mₑ": "over 50", "electron_masses_by_direction_mₑ": {"at 4° from a": 37, "at 4° from the normal to the ac plane": "over 50", "at 11° from the normal to the ab plane": "over 50"}, "electron_density_of_states_mass_mₑ": 17, "effective_density_of_conduction_states_at_300_K_per_cm3": 1.7e+21, "conduction_bottom_at": "zone-boundary point k = (0.5, −0.5, 0)", "distance_to_the_next_conduction_band_of_its_spin_eV": 0.41, "hole_mass_mₑ": "over 50", "hole_masses_by_direction_mₑ": {"at 15° from [101]": "over 50", "at 12° from [10−1]": "over 50", "at 12° from the normal to the ac plane": "over 50"}, "hole_density_of_states_mass_mₑ": 21, "effective_density_of_valence_states_at_300_K_per_cm3": 2.5e+21, "valence_top_at": "zone-boundary point k = (0.5, 0.5, −0.5)", "distance_to_the_next_valence_band_of_its_spin_eV": 0.35}, "ground_state": {"method": "r²SCAN+rVV10", "program": "dft", "energy_above_hull_meV_per_atom": 233, "magnetic_order": "antiferromagnetic"}, "notes_on_the_results": {"notes": ["The conduction band comes within 0.02 eV of its bottom at the zone-boundary point k = (0.5, 0.5, −0.5) too.", "Electrons, whose edge lies at the zone-boundary point k = (0.5, −0.5, 0): 36.7 mₑ at 4° from a, 200 at 4° from the normal to the ac plane and 870 at 11° from the normal to the ab plane, with a harmonic mean of 90. Their band comes within 0.02 eV of that edge at the zone-boundary point k = (0.5, 0.5, −0.5), where the gap counts as direct. Their density-of-states mass, with all bands and valleys, is 16.9 mₑ. At the edge's own wavevector, the next band of its spin lies 0.43 eV higher. Among the states within 0.1 eV of the edge, that vertical distance falls to about 0.41 eV.", "Holes, whose edge lies at the zone-boundary point k = (0.5, 0.5, −0.5): 260 mₑ at 15° from [101], 330 at 12° from [10−1] and 2100 at 12° from the normal to the ac plane, with a harmonic mean of 410. Their density-of-states mass, with all bands and valleys, is 21.3 mₑ. At the edge's own wavevector, the next band of its spin lies 0.42 eV lower. Among the states within 0.1 eV of the edge, that vertical distance falls to about 0.35 eV.", "HSE06 puts the conduction bottom at zone-boundary point k = (0.5, 0.5, −0.5), so the electrons' masses may differ from these.", "HSE06 puts the valence top at Γ, so the holes' masses may differ from these.", "The gap of these bands, 1.52 eV, is well under HSE06's, 3.87, but HSE06 can overstate the gaps of such compounds, so either may be the nearer.", "The remaining notes are on the crystal's structure and ground state.", "Its volume ends 8% smaller than in the measured structure from which it began. The calculation leaves out thermal and zero-point expansion."], "on_the_method": {"known_error": "We have no test on magnets or on crystals of molecules or on bands as narrow as its electrons' and holes', whose masses depend strongly on the functional, and whose real carriers often hop as small polarons."}}, "run_times": {"this_property": ["r²SCAN+rVV10 single point with band energies, 5 runs (54 atoms, 80 k-points, spin-polarised): from 65 s (bands at 1 k-point) to 5.5 min (bands at 320 k-points) on 16 vCPUs, summing to 16 min.", "BoltzTraP2, band interpolation and Boltzmann transport (54 atoms, 8 bands, 58 irreducible k-points): 3 s on 4 vCPUs (AMD EPYC).", "Together these used 4.2 vCPU-hours."]}}